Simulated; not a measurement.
{"formula": "CoPt2Zn", "space_group": "Cmmm", "property": "electric field gradients and quadrupole couplings", "method": {"name": "r²SCAN", "program": "dft", "known_error": "These runs use the DFT code's usual PAW data, as the ground state did."}, "notes": ["The gradients are for atoms at rest. Vzz is the tensor's principal value of largest size. A coupling is the size of eQVzz/h, for the isotope's tabulated quadrupole moment Q (Stone, IAEA, INDC(NDS)-0833, 2021).", "Spin–orbit coupling is left out, which can move the gradients at and beside Pt. In our tests it moved some heavy elements' by next to nothing, and Bi's in Bi₂Se₃ by over half.", "We haven't compared a gradient at Pt with measurement, so the known error doesn't cover it.", "The gradients are those of the magnetic state, whose order, uneven filling of the orbitals or slight distortion can give a site a gradient or an asymmetry that the structure's symmetry forbids. Where it makes a site's atoms differ, the largest is given. An NQR line leaves out the hyperfine field of that order, which would split it.", "The remaining notes are on the crystal's structure and ground state.", "r²SCAN puts the magnetic metals Cr, Fe and Co too low in energy beside many of their compounds, so one that has been made can seem unstable, most of all where that element is among its competing phases.", "r²SCAN can give a metal moments that are too large, or that the real one lacks, and can choose the wrong order."], "caution": "Some of these results are doubtful; see the notes after them.", "values": {"sites": {"Co": {"Vzz_1e21_V_per_m2": -4.28, "asymmetry": 0.47, "isotope": "59Co", "quadrupole_coupling_size_MHz": 43.5, "highest_NQR_line_MHz": 9.1}, "Pt": {"Vzz_1e21_V_per_m2": 17.4, "asymmetry": 0.02, "Vzz_axis": "along b"}, "Zn": {"Vzz_1e21_V_per_m2": -2.44, "asymmetry": 0.63, "isotope": "67Zn", "quadrupole_coupling_size_MHz": 7.19, "highest_NQR_line_MHz": 2.02}}}, "structure": {"cell": {"a": 5.588, "b": 7.115, "c": 2.78}, "sites": [["Co", "2a", 0, 0, 0], ["Pt", "4f", 0.25, 0.25, 0.5], ["Zn", "2b", 0.5, 0, 0]], "relaxed_in": "r²SCAN", "starting_structure": "a calculated one from the Alexandria database"}, "ground_state": {"method": "r²SCAN", "program": "dft", "energy_above_hull_meV_per_atom": 24, "magnetic_order": "antiferromagnetic"}, "notes_on_the_results": {"notes": ["Among the atoms of Pt, Vzz lies along 2 different directions.", "By Löwdin's projections in the DFT code, Pt's d orbitals hold 9.18 electrons, and dxy + dx²−y² − (dxz + dyz)/2 − dz² is −0.06, with z along the axis of Vzz. These counts move charge from anions to cations, so they compare only between sites with like neighbours, and to about 0.03 electron. A positive imbalance makes Vzz more positive, but uneven p orbitals, which aren't counted, often outweigh it.", "The gradient at Pt is what is left of large parts that cancel.", "At Co and Zn, a coarser mesh of k-points may change the gradient by up to a quarter, or by 0.04 × 10²¹ V/m² where it is small."]}, "run_times": {"this_property": ["r²SCAN single point with electric field gradients (8 atoms, 3,696 k-points, spin-polarised): 2.5 min on 16 vCPUs (Intel Xeon).", "r²SCAN single point with electric field gradients on a coarser k-mesh as a check (8 atoms, 1,764 k-points, spin-polarised): 41 s on 16 vCPUs (Intel Xeon).", "r²SCAN single point (8 atoms, 780 k-points, spin-polarised): 49 s on 16 vCPUs (Intel Xeon).", "Together these used 65 vCPU-minutes."]}}